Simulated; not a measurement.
{"formula": "Hf4IrGa3", "space_group": "Pmm2", "property": "Mössbauer parameters", "of": {"nucleus": "193Ir"}, "method": {"name": "r²SCAN", "program": "dft", "known_error": "These runs use's own PAW data, which differ from the ground state's."}, "notes": ["Spin–orbit coupling is left out, which can move the gradients at and beside Hf and Ir. In our tests it moved some heavy elements' by next to nothing, and Bi's in Bi₂Se₃ by over half."], "structure": {"cell": {"a": 3.78, "b": 3.856, "c": 10.149}, "sites": [["Hf", "1a", 0, 0, 0], ["Hf", "1b", 0, 0.5, 0.2941], ["Hf", "1c", 0.5, 0, 0.5042], ["Hf", "1d", 0.5, 0.5, 0.7865], ["Ir", "1a", 0, 0, 0.7382], ["Ga", "1b", 0, 0.5, 0.5637], ["Ga", "1c", 0.5, 0, 0.2283], ["Ga", "1d", 0.5, 0.5, 0.0696]], "relaxed_in": "r²SCAN", "starting_structure": "a calculated one from the Alexandria database"}, "values": {"sites": {"Ir": {"isomer_shift_mm_per_s": 2.24, "quadrupole_splitting_mm_per_s": -3.7, "Vzz_1e21_V_per_m2": -22.4, "asymmetry": 0.67, "Vzz_axis": "along c (towards a neighbouring Hf)"}}}, "ground_state": {"method": "r²SCAN", "program": "dft", "energy_above_hull_meV_per_atom": 32, "magnetic_order": "none"}, "notes_on_the_results": {"notes": ["The parameters are for atoms at rest. Velocities are for the γ ray of 73 keV. The splitting has the sign of eQVzz, for the ground level's tabulated quadrupole moment Q of +751 mb (Stone, IAEA, INDC(NDS)-0833, 2021).", "By Löwdin's projections in the DFT code, Ir's d orbitals hold 7.95 electrons, and dxy + dx²−y² − (dxz + dyz)/2 − dz² is +0.10, with z along the axis of Vzz. These counts move charge from anions to cations, so they compare only between sites with like neighbours, and to about 0.03 electron. A positive imbalance makes Vzz more positive, but uneven p orbitals, which aren't counted, often outweigh it.", "The isomer shift is against Ir metal, from the density at the nucleus by a straight line that is fitted to the measured shifts of 7 sites. So few sites make the known error itself unsure, and five of them are complex ions, which we calculated in salts of our own choice."]}, "run_times": {"this_property": ["r²SCAN single point with electric field gradients (8 atoms, 2,700 k-points): 68 s on 16 vCPUs (Intel Xeon).", "r²SCAN single point with electric field gradients on a coarser k-mesh as a check (8 atoms, 1,300 k-points): 81 s on 4 vCPUs (Intel Xeon).", "r²SCAN single point (8 atoms, 616 k-points): 95 s on 4 vCPUs (AMD EPYC).", "Together these used 30 vCPU-minutes."]}}